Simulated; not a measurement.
{"formula": "RuOsTe4", "space_group": "P2/m", "property": "spin–orbit splittings at the band edges", "method": {"name": "r²SCAN with spin–orbit coupling", "program": "dft", "known_error": "In our tests on 11 semiconductors with no atom heavier than tellurium, r²SCAN's split-off energies were typically 5% under the measured ones (in Carrier and Wei, arXiv:cond-mat/0403409), while its gaps are usually too narrow, and its spin splittings have had only one test against measurement (Sakano et al., arXiv:1205.3005)."}, "notes": ["The bands, and so the gap, were made self-consistent with spin–orbit coupling, with no atom moved.", "The crystal has an inversion, which with time reversal keeps every level twofold, so no band's spins are split.", "Coordinates of k are in the reciprocal axes of the conventional cell."], "caution": "The crystal's structure or ground state is in some doubt; see the notes after the results.", "structure": {"cell": {"a": 5.328, "b": 4.056, "c": 6.439, "beta": 89.97}, "sites": [["Ru", "1a", 0, 0, 0], ["Os", "1h", 0.5, 0.5, 0.5], ["Te", "2m", 0.2213, 0, 0.633], ["Te", "2n", 0.2792, 0.5, 0.1329]], "relaxed_in": "r²SCAN", "starting_structure": "a calculated one from the Open Quantum Materials Database"}, "values": {"r²SCAN_gap_without_the_coupling_eV": 0.62, "r²SCAN_gap_with_the_coupling_eV": 0.58, "valence_top_at": "near k = (0.36, 0, 0.05)", "conduction_bottom_at": "zone-boundary point k = (0, 0.5, 0.5)", "valence_spin_splitting_meV": 0, "valence_spin_splitting_coefficient_α_eV_Å": 0, "conduction_spin_splitting_meV": 0, "conduction_spin_splitting_coefficient_α_eV_Å": 0}, "ground_state": {"method": "r²SCAN", "program": "dft", "energy_above_hull_meV_per_atom": 0, "magnetic_order": "none"}, "notes_on_the_results": {"notes": ["Without the coupling, neither edge is a threefold level that lies clear of the other bands, so no split-off energy is given.", "The remaining notes are on the crystal's structure and ground state.", "Without spin–orbit coupling, a narrow gap in r²SCAN of a compound of Sb, Te, Hg or Tl can be too wide as well as too narrow."]}, "run_times": {"this_property": ["r²SCAN+SOC single point with band energies (6 atoms, 100 k-points, with a search for the band edges over many further k-points): 10 s on 16 vCPUs (Intel Xeon)."]}}